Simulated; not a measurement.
{"formula": "TiAl", "space_group": "P4/mmm", "property": "relaxed structure and ground state", "method": {"name": "RPBE", "program": "dft", "in_general": "The crystal is relaxed with density functional theory in a plane-wave PAW code, using RPBE, a GGA functional, with spin. DFT starts from a learned potential's guess (PET-MAD or PET-OMat) where that lies near the starting structure, and from the starting structure too where the guess goes far. A few collinear magnetic orders are tried wherever a moment survives, and the relaxation keeps the starting symmetry unless such an order lowers it. All this is at 0 K, for perfectly ordered crystals, without zero-point energy, spin–orbit coupling, a Hubbard U or long-range dispersion forces."}, "structure": {"cell": {"a": 2.846, "c": 4.104}, "sites": [["Ti", "1a", 0, 0, 0], ["Al", "1d", 0.5, 0.5, 0.5]], "relaxed_in": "RPBE", "starting_structure": "a calculated one from the Materials Project", "before_relaxation": {"space_group": "P4/mmm", "cell": {"a": 2.811, "c": 4.066}, "sites": [["Ti", "1a", 0, 0, 0], ["Al", "1d", 0.5, 0.5, 0.5]]}}, "values": {"volume_Å3_per_atom": 16.63, "density_g_per_cm3": 3.74, "formation_energy_eV_per_atom": -0.399, "band_gap_eV": 0.0, "magnetic_order": "none"}, "notes_on_the_results": {"notes": ["Relaxed TiAl: space group P4/mmm, 2 atoms in the primitive cell, 16.63 Å³ per atom, 3.74 g/cm³", "Neighbours: Ti has 4 Ti at 2.85 Å and 8 Al at 2.87 Å [cuboctahedron]. Al has 4 Al at 2.85 Å and 8 Ti at 2.87 Å [cuboctahedron].", "Formation energy: −0.399 eV per atom, from hcp Ti (space group P6_3/mmc) and fcc Al (space group Fm-3m).", "Magnetism: no moments. No lower state came from starting with parallel or opposed spins. The first, coarse run had moments, which died in the relaxation.", "Band gap (RPBE): none, so it is a metal. The density of states at the Fermi level, averaged over about 0.1 eV, is 0.91 per eV per atom."]}, "run_times": {"this_calculation": ["RPBE single point, 10 runs: from 1 s (2 atoms, 1,620 k-points, light settings) to 16 s (4 atoms, 864 k-points, spin-polarised, light settings) on 4 vCPUs, summing to 52 s.", "RPBE relaxation, 3 runs (2 atoms): from 32 s to 62 s (both of those: 2,700 k-points, spin-polarised, 5 steps) on 4 vCPUs (Intel Xeon), summing to 2.1 min.", "RPBE single point with band energies (2 atoms, 1,280 k-points, bands at 499 k-points): 3 s on 4 vCPUs (Intel Xeon).", "Together these used 12 vCPU-minutes."]}}